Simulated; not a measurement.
{"formula": "HgCd4Te5", "space_group": "R3m", "property": "surface energy and band edges", "of": {"face": "(0 1 -1 20)", "terminations": ["HgCd4Te5, with HgCd4Te5 at 2.30 Å beneath it as cut", "HgCd4Te5, with HgCd4Te5 at 2.30 Å beneath it as cut"]}, "method": {"name": "r²SCAN+rVV10 on a slab, with HSE06 for the band edges that are marked so", "program": "dft", "known_error": "In our tests on ten faces, ionisation energies were on average 0.4 eV off in HSE06 and 0.8 in r²SCAN, and up to 1.1 and 1.7 too low (MgO), and seven faces' affinities 0.3 and 0.4 eV off on average, and up to 0.9 and 1.2; the surface energy is untested."}, "notes": ["The cut breaks 5.3 Cd–Te (2.82 to 2.83 Å) and 1.3 Hg–Te (2.83 Å) bonds per nm², for the two new faces together.", "The slab's two sides end in the same planes, but their atoms may lie differently, so its energy and stress are their means, and any pair of numbers has one for each.", "The slab is bare and stoichiometric. A learned potential (PET-OMat) chose its cut and starting positions, from which r²SCAN+rVV10 relaxed it, with its middle held. A reconstruction may have been missed.", "The remaining notes are on the crystal's structure and ground state.", "The ground state's two gaps alone don't show whether spin–orbit coupling has inverted the bands.", "Without spin–orbit coupling, a narrow gap in r²SCAN+rVV10 of a compound of Sb, Te, Hg or Tl can be too wide as well as too narrow.", "With spin–orbit coupling a gap in r²SCAN+rVV10 is usually too narrow, unless the bands are inverted, so it needn't be nearer the real one than the gap without."], "caution": "Some of these results are doubtful; see the notes after them.", "values": {"mean_surface_energy_J_per_m2": 0.35, "ionisation_energy_eV": [5.35, 5.36], "electron_affinity_eV": [4.72, 4.74], "ionisation_energy_hse06_eV": [5.56, 5.58], "electron_affinity_hse06_eV": [4.53, 4.54], "mean_tensile_surface_stress_averaged_over_directions_N_per_m": 0.3, "outer_atoms_move_out_from_slab_middle_A": [{"Te": 0.24, "Cd": -0.6, "Hg": -0.6}, {"Te": 0.24, "Cd": -0.6, "Hg": -0.64}]}, "structure": {"cell": {"a": 4.61, "c": 56.435}, "sites": [["Hg", "3a", 0, 0, 0], ["Cd", "3a", 0, 0, 0.2], ["Cd", "3a", 0, 0, 0.3999], ["Cd", "3a", 0, 0, 0.5999], ["Cd", "3a", 0, 0, 0.8], ["Te", "3a", 0, 0, 0.0501], ["Te", "3a", 0, 0, 0.25], ["Te", "3a", 0, 0, 0.45], ["Te", "3a", 0, 0, 0.6499], ["Te", "3a", 0, 0, 0.85]], "relaxed_in": "r²SCAN+rVV10", "starting_structure": "a calculated one from the Alexandria database", "slab": {"atoms": 80, "thickness_A": 18.4, "surface_cell": {"a": 4.61, "b": 32.59, "gamma": 90.0}}}, "ground_state": {"method": "r²SCAN+rVV10", "program": "dft", "energy_above_hull_meV_per_atom": 2, "magnetic_order": "none"}, "notes_on_the_results": {"notes": ["The values leave out spin–orbit coupling, which takes the crystal's gap from 0.62 to 0.37 eV, and can move both band edges. If it inverts the bands, the real face may have states that cross the gap."]}, "run_times": {"this_property": ["The learned potential PET-OMat, first guess at the structure, which DFT may not use (10 atoms): 9 s on 4 vCPUs (AMD EPYC).", "The learned potential PET-OMat, screening and relaxations of candidate slabs, 4 runs (at most 128 atoms): from 74 s (1 face) to 8.1 min (14 faces) on 16 vCPUs (AMD EPYC), summing to 12 min.", "r²SCAN+rVV10 relaxation in a fixed cell, 2 runs (50 atoms, cell with vacuum): 6 s (5 k-points, 4 steps) and 6 s (6 k-points, 5 steps) on one H100 GPU.", "r²SCAN+rVV10 relaxation in a fixed cell (50 atoms, 6 k-points, cell with vacuum, 6 steps): 2.3 min on 16 vCPUs (AMD EPYC).", "r²SCAN+rVV10 single point, 4 runs: from 29 s (10 atoms, 120 k-points) to 11 min (50 atoms, 8 k-points, cell with vacuum) on 4 vCPUs, summing to 20 min.", "r²SCAN+rVV10 single point (10 atoms, 105 k-points): 18 s on 16 vCPUs (AMD EPYC).", "r²SCAN+rVV10 single point (50 atoms, 8 k-points, cell with vacuum): 5 s on one H100 GPU.", "r²SCAN+rVV10 relaxation in a fixed cell, 3 runs (80 atoms, cell with vacuum): from 3.0 min (6 k-points, 6 steps) to 6.7 min (6 k-points, 7 steps) on 16 vCPUs (AMD EPYC), summing to 13 min.", "r²SCAN+rVV10 single point, 20 runs: from 24 s (50 atoms, 3 k-points, cell with vacuum) to 12 min (100 atoms, 18 k-points, cell with vacuum) on 16 vCPUs (AMD EPYC), summing to 56 min.", "r²SCAN+rVV10 single point (10 atoms, 126 k-points): 56 s on 4 vCPUs (AMD EPYC).", "r²SCAN+rVV10 single point (160 atoms, 12 k-points, cell with vacuum): 16 min on 32 vCPUs (Intel Xeon).", "r²SCAN+rVV10 single point with band energies, 3 runs (80 atoms, cell with vacuum): from 4.5 min (8 k-points, bands at 11 k-points) to 5.6 min (7 k-points, bands at 13 k-points) on 16 vCPUs (AMD EPYC), summing to 15 min.", "r²SCAN+rVV10 single point with band energies, 2 runs (10 atoms, bands at 1 k-point): 14 s (49 k-points) and 16 s (64 k-points) on 4 vCPUs (AMD EPYC).", "HSE06 single point (10 atoms, 49 k-points): 19 s on 16 vCPUs (AMD EPYC).", "HSE06 single point, 3 runs (50 atoms, cell with vacuum): from 4.4 min to 6.1 min (both of those: 3 k-points) on 16 vCPUs (AMD EPYC), summing to 16 min.", "Together these used 41 vCPU-hours and 18 s of an H100.", "These runs were for 6 cuts of its faces together."]}}